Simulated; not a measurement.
{"formula": "MgInGaSe4", "space_group": "I-4", "property": "phonon spectrum", "method": {"name": "harmonic phonons by finite displacements in r²SCAN+rVV10", "program": "The DFT code for the forces and phonopy 4.13 for the interpolation, with our own scripts for the force constants and sums", "known_error": "In our tests of r²SCAN on insulators without moments, the highest optical frequency at Γ, without any longitudinal shift, was typically 1.3% from the measured one (91 crystals) and the entropy at 298 K 1.2% (62), with nine in ten within about 6 and 4%, but one soft polar mode was 30% too low."}, "notes": ["The force constants are from frozen waves at 4 distinct wavevectors, on a superlattice that is at least 11 Å across.", "The LO–TO splitting is from Born charges and ε∞ found by perturbation theory with r²SCAN.", "The optical frequencies at Γ are without the shift of the longitudinal modes.", "The sums over the modes are given whether or not the crystal survives to each temperature, and leave out anharmonicity and thermal expansion.", "An instability between the calculated wavevectors could be missed, as could a weak one to a uniform strain.", "The Debye temperature is that of a Debye spectrum with the same mean frequency, and can lie far from the usual one, which rests on the sound waves.", "The dispersion's lines are in the reciprocal axes of the conventional cell, and run from Γ up to the wave that doubles the primitive cell. A point with * is interpolated, which is least sure for the lowest branches, and can make a real mode imaginary. At ζ = 0 the longitudinal modes have their shift for that direction.", "Wavevectors q are in the reciprocal axes of the conventional cell.", "The remaining notes are on the crystal's structure and ground state.", "The gap in r²SCAN+rVV10 is typically 20 to 30% too narrow, by our tests."], "values": {"has_imaginary_modes": false, "highest_frequency_cm-1": 311, "optical_frequencies_at_gamma_cm-1": [74, 74, 97, 97, 98, 105, 132, 177, 197, 201, 210, 210, 235, 235, 249, 274, 274, 290], "highest_longitudinal_frequency_at_gamma_cm-1": 311, "frequencies_at_zone_boundary_cm-1": {"q = (1/2, 1/2, 0)": [38, 50, 53, 58, 64, 73, 88, 100, 110, 157, 182, 182, 205, 211, 219, 236, 241, 254, 275, 283, 289], "q = (1/2, 0, 1/2)": [41, 55, 66, 72, 83, 87, 92, 102, 111, 134, 162, 184, 199, 217, 220, 240, 243, 250, 274, 282, 294], "q = (0, 0, 1)": [53, 53, 62, 62, 82, 83, 86, 87, 87, 131, 176, 194, 212, 212, 218, 237, 237, 251, 281, 281, 310]}, "dispersion_cm-1": {"(ζ, 0, 0)": {"ζ = 0": [0, 0, 0, 74, 75, 97, 97, 98, 105, 132, 177, 197, 201, 210, 218, 235, 244, 249, 274, 290, 300], "ζ = 1/4*": [31, 34, 44, 73, 82, 86, 91, 102, 110, 131, 171, 192, 199, 215, 220, 237, 245, 247, 276, 283, 299], "ζ = 1/2*": [47, 52, 58, 72, 82, 91, 95, 98, 109, 134, 162, 183, 199, 217, 220, 241, 245, 248, 275, 281, 294], "ζ = 3/4*": [52, 55, 64, 71, 81, 84, 87, 94, 98, 133, 172, 184, 206, 215, 218, 240, 243, 249, 279, 287, 296], "ζ = 1": [53, 53, 62, 62, 82, 83, 86, 87, 87, 131, 176, 194, 212, 212, 218, 237, 237, 251, 281, 281, 310]}, "(ζ, ζ, 0)": {"ζ = 0": [0, 0, 0, 74, 75, 97, 97, 98, 105, 132, 177, 197, 201, 210, 218, 235, 244, 249, 274, 290, 300], "ζ = 1/8*": [18, 26, 36, 74, 79, 89, 91, 102, 109, 132, 175, 194, 200, 212, 220, 236, 245, 248, 274, 286, 300], "ζ = 1/4*": [33, 49, 57, 69, 77, 80, 88, 101, 109, 137, 172, 190, 200, 213, 220, 238, 246, 247, 276, 281, 295], "ζ = 3/8*": [38, 55, 56, 65, 68, 77, 81, 102, 108, 150, 176, 187, 202, 213, 219, 237, 243, 252, 277, 283, 289], "ζ = 1/2": [38, 50, 53, 58, 64, 73, 88, 100, 110, 157, 182, 182, 205, 211, 219, 236, 241, 254, 275, 283, 289]}, "(0, 0, ζ)": {"ζ = 0": [0, 0, 0, 74, 74, 97, 97, 102, 110, 132, 177, 197, 210, 210, 211, 235, 235, 255, 274, 274, 311], "ζ = 1/4*": [17, 17, 27, 74, 74, 95, 95, 100, 106, 133, 178, 195, 211, 211, 212, 235, 235, 254, 275, 275, 311], "ζ = 1/2*": [33, 33, 51, 71, 71, 91, 91, 94, 99, 133, 179, 192, 212, 212, 215, 236, 236, 253, 277, 277, 310], "ζ = 3/4*": [46, 46, 66, 66, 70, 88, 88, 89, 91, 132, 177, 193, 212, 212, 217, 237, 237, 251, 280, 280, 310], "ζ = 1": [53, 53, 62, 62, 82, 83, 86, 87, 87, 131, 176, 194, 212, 212, 218, 237, 237, 251, 281, 281, 310]}}, "density_of_states": {"bin_width_cm-1": 20, "percent_of_modes": [0, 2, 9, 13, 13, 6, 3, 2, 5, 5, 13, 5, 10, 5, 9, 1]}, "mean_frequency_cm-1": 161, "mean_frequency_by_element_cm-1": {"Mg": 246, "In": 126, "Ga": 177, "Se": 145}, "debye_temperature_of_the_mean_frequency_K": 310, "widest_gap_cm-1": 19, "branch_groups": [{"branches": 9, "range_cm-1": [0, 118], "kinetic_energy_percent": {"Se": 62, "In": 19, "Ga": 13}}, {"branches": 6, "range_cm-1": [131, 220], "kinetic_energy_percent": {"Se": 78, "In": 19}}, {"branches": 3, "range_cm-1": [235, 255], "kinetic_energy_percent": {"Ga": 54, "Se": 41}}, {"branches": 3, "range_cm-1": [274, 311], "kinetic_energy_percent": {"Mg": 77, "Se": 18}}], "zero_point_energy_meV_per_atom": 30.0, "vibrational_free_energy_meV_per_atom": {"50 K": 29, "100 K": 24, "200 K": 2, "298 K": -30, "600 K": -173, "1000 K": -421}, "vibrational_entropy_J_per_K_mol_atoms": {"50 K": 5.3, "100 K": 13.8, "200 K": 27.2, "298 K": 36.3, "600 K": 53.1, "1000 K": 65.7}, "isochoric_heat_capacity_J_per_K_mol_atoms": {"50 K": 8.6, "100 K": 16.1, "200 K": 21.8, "298 K": 23.4, "600 K": 24.6, "1000 K": 24.8}, "isochoric_specific_heat_at_298_K_J_per_g_K": 0.313, "mean_on_site_force_constant_N_per_m": {"Mg": 95, "In": 145, "Ga": 158, "Se": 122}, "rms_displacement_along_one_axis_at_298_K_Å": {"Mg": 0.122, "In": 0.115, "Ga": 0.108, "Se": 0.111}, "rms_displacement_along_one_axis_at_0_K_Å": {"Mg": 0.061, "In": 0.042, "Ga": 0.045, "Se": 0.045}, "rms_displacement_by_axis_at_298_K_Å": {"Mg": {"c": 0.131, "perpendicular to c": 0.118}, "In": {"c": 0.106, "perpendicular to c": 0.12}, "Ga": {"c": 0.108, "perpendicular to c": 0.107}, "Se": {"c": 0.112, "perpendicular to c": 0.11}}}, "structure": {"cell": {"a": 5.708, "c": 11.333}, "sites": [["Mg", "2a", 0, 0, 0], ["In", "2c", 0, 0.5, 0.25], ["Ga", "2b", 0, 0, 0.5], ["Se", "8g", 0.2142, 0.2604, 0.629]], "relaxed_in": "r²SCAN+rVV10", "starting_structure": "a calculated one, made by putting other elements into a structure from the Materials Project or the Crystallography Open Database and relaxing it with the learned potential PET-OMat"}, "ground_state": {"method": "r²SCAN+rVV10", "program": "dft", "energy_above_hull_meV_per_atom": 6, "magnetic_order": "none"}, "notes_on_the_results": {"notes": ["The zone's boundary is listed only where a wave doubles the cell. The softest mode there has 49% of its kinetic energy on Se and 37% on In. In moves furthest."]}, "run_times": {"this_property": ["r²SCAN+rVV10 single point, 13 runs (7 atoms, 128 k-points): 15 to 23 s each on 4 vCPUs (AMD EPYC), summing to 4.6 min.", "r²SCAN+rVV10 single point, 38 runs (14 atoms, 64 k-points): 9 to 19 s each on 16 vCPUs (AMD EPYC), summing to 8.9 min.", "r²SCAN DFPT permittivity and Born charges with their ground state (7 atoms, 75 k-points, 7×7×7 k-mesh for the density and further k-points of its own for the field's response): 30 s on 16 vCPUs (AMD EPYC).", "phonopy, phonon spectrum and thermal properties from given force constants (7 atoms): 2 s on 4 vCPUs (AMD EPYC).", "phonopy, phonon density of states from given force constants (7 atoms): 2 s on 4 vCPUs (AMD EPYC).", "phonopy, phonon dispersion from given force constants (7 atoms): 2 s on 4 vCPUs (AMD EPYC).", "Together these used 2.8 vCPU-hours."]}}